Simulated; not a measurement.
{"formula": "Na2TmWO4(PO4)", "space_group": "Ibca", "property": "effective masses", "method": {"name": "r²SCAN without spin–orbit coupling or phonons, as the bare bands' conductivity masses, averaged over each edge's carriers at 300 K", "program": "Our DFT code and BoltzTraP2 26.3.1"}, "notes": ["A carrier's mass is the harmonic mean over directions.", "The distance to the next band is the least at one k-point, among the states within 0.1 eV of the edge.", "Spin–orbit coupling on its heavy atoms can change the masses markedly.", "Real 4f levels, which are left out, can lie within the gap, and then take the place of a band edge.", "Coordinates of k are in the reciprocal axes of the conventional cell.", "The remaining notes are on the crystal's structure and ground state.", "Tm is calculated as trivalent, with its 4f electrons held in the core, so their moment and levels are left out. Its PAW file is pslibrary's, regenerated with an added f projector that was set by agreement with VASP.", "Tm's empty 4f level may really lie below the conduction band, and narrow the gap.", "The gap in r²SCAN is usually too narrow, unless a real 4f level lies inside it.", "The ground state's values with spin–orbit coupling are our DFT code's without it, plus the changes that VASP finds in r²SCAN, since our DFT code can't add it with our PAW files that hold 4f electrons in the core."], "caution": "Some of these results are doubtful; see the notes after them.", "values": {"electron_mass_mₑ": 4.0, "electron_masses_by_direction_mₑ": {"along a": 2.0, "along b": 7.6, "along c": 9.1}, "electron_density_of_states_mass_mₑ": 4.8, "effective_density_of_conduction_states_at_300_K_per_cm3": 2.7e+20, "conduction_bottom_at": "zone-boundary point k = (0, 0, 1)", "distance_to_the_next_conduction_band_eV": 0.0, "hole_mass_mₑ": 11, "hole_masses_by_direction_mₑ": {"along b": 8.2, "along a": 8.5, "along c": 35}, "hole_density_of_states_mass_mₑ": 12, "effective_density_of_valence_states_at_300_K_per_cm3": 1.1e+21, "valence_top_at": "zone-boundary point k = (0, 0, 1)", "distance_to_the_next_valence_band_eV": 0.0}, "structure": {"cell": {"a": 6.782, "b": 11.97, "c": 17.979}, "sites": [["Na", "16f", 0.0056, 0.0569, 0.1542], ["Tm", "8d", 0.25, 0.3209, 0], ["W", "8e", 0, 0.25, 0.3238], ["P", "8d", 0.25, 0.0678, 0], ["O", "16f", 0.0408, 0.129, 0.7696], ["O", "16f", 0.073, 0.1484, 0.0065], ["O", "16f", 0.2142, 0.2269, 0.3802], ["O", "16f", 0.2409, 0.0088, 0.5682]], "relaxed_in": "r²SCAN", "starting_structure": "a calculated one from the Materials Project"}, "ground_state": {"method": "r²SCAN", "program": "our DFT code", "energy_above_hull_meV_per_atom": 22, "magnetic_order_without_4f_moments": "none"}, "notes_on_the_results": {"notes": ["HSE06 puts the conduction bottom at Γ, so the electrons' masses may differ from these.", "HSE06 puts the valence top at Γ, so the holes' masses may differ from these.", "A check of the slopes at some points suggests that the interpolation makes the holes about 13% too heavy."], "on_the_method": {"known_error": "We have no test on bands as narrow as its electrons' and holes', whose masses depend strongly on the functional, and whose real carriers often hop as small polarons."}}, "run_times": {"this_property": ["Our DFT code, r²SCAN single point with band energies, 5 runs (52 atoms, 16 k-points): from 19 s (bands at 17 k-points) to 2.9 min (bands at 320 k-points) on 16 vCPUs (AMD EPYC), summing to 8.8 min.", "BoltzTraP2, band interpolation and Boltzmann transport (52 atoms, 24 bands, 261 irreducible k-points): 6 s on 4 vCPUs (AMD EPYC).", "Together these used 2.4 vCPU-hours."]}}